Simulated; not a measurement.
{"formula": "NaCeP2Se6", "space_group": "P2_1/c", "property": "the gap and the moments in a hybrid functional", "method": {"name": "a hybrid functional, starting from the crystal as relaxed in r²SCAN+rVV10", "program": "dft", "settings": {"hybrid": "PBE0"}, "run_in": "PBE0", "as_run": ["The DFT code calculated the crystal as relaxed in r²SCAN+rVV10, with no atom moved and in its magnetic order, in PBE0, which has 25% exact exchange at every range, with the rest of exchange and correlation from PBE."], "in_general": "Bands and any moments are made self-consistent in the hybrid from the ground state's magnetic order, with atoms held and without spin–orbit coupling. The less a crystal screens, the more exact exchange it needs. In our tests against 125 nonmagnetic solids' measured gaps, HSE06 was mostly nearer where PBE0 gave under 5 eV, which averaged 0.5 too wide. PBE0 was nearer above. Beyond 6.5 eV both fell short. The DFT code gives the levels and the moments, and our own scripts find the band edges among them."}, "notes": ["The DFT code calculated the crystal as relaxed in r²SCAN+rVV10, with no atom moved and in its magnetic order, in PBE0, which has 25% exact exchange at every range, with the rest of exchange and correlation from PBE."], "values": {"band_gap_by_PBE0_in_eV": 3.6}, "structure": {"cell": {"a": 12.112, "b": 7.681, "c": 11.686, "beta": 111.77}, "sites": [["Na", "4e", 0.1426, 0.1097, 0.3767], ["Ce", "4e", 0.3422, 0.6075, 0.5877], ["P", "4e", 0.1918, 0.6125, 0.2465], ["P", "4e", 0.3187, 0.0996, 0.7479], ["Se", "4e", 0.0833, 0.5015, 0.3392], ["Se", "4e", 0.1123, 0.7, 0.0557], ["Se", "4e", 0.2042, 0.2065, 0.1257], ["Se", "4e", 0.3079, 0.6785, 0.8525], ["Se", "4e", 0.4054, 0.1957, 0.9374], ["Se", "4e", 0.4488, 0.5261, 0.183]], "relaxed_in": "r²SCAN+rVV10", "starting_structure": "a measured one from the Crystallography Open Database"}, "notes_on_the_results": {"notes": ["Band gap (PBE0): 3.60 eV, direct, at Γ. Both edges belong to the majority spin. r²SCAN+rVV10's own gap is 0.98 eV, and direct, at the zone-boundary point k = (0.5, 0, 0). Here k is in the reciprocal axes of the conventional cell.", "Moments in PBE0: Ce 0.99 (1.00 before) μB, with a net moment of 1.00 μB per formula unit."]}, "run_times": {"this_calculation": ["PBE0 single point, with its SCF unconverged, 3 runs (40 atoms, 9 k-points, spin-polarised): 5.9 to 7.7 min each on 32 vCPUs (AMD EPYC), summing to 20 min.", "PBEsol+U single point, with its SCF unconverged, 3 runs (40 atoms, 4 k-points, spin-polarised): 5.3 to 14 min each on 4 vCPUs, summing to 31 min.", "PBEsol+U single point (40 atoms, 4 k-points, spin-polarised): 8.1 min on 16 vCPUs (AMD EPYC).", "PBEsol+U single point (40 atoms, 4 k-points, spin-polarised): 3.1 min on 4 vCPUs (Intel Xeon).", "PBEsol+U search for the lowest filling of the orbitals (40 atoms, 4 k-points, spin-polarised, light settings): 9.4 min on 4 vCPUs (Intel Xeon).", "PBE0 single point (40 atoms, 9 k-points, spin-polarised): 21 min on 32 vCPUs (AMD EPYC).", "PBE0 single point with band energies, with its SCF unconverged (40 atoms, 9 k-points, bands at 3 k-points, spin-polarised): 5.4 min on 32 vCPUs (AMD EPYC).", "PBE0 single point with band energies (40 atoms, 9 k-points, bands at 3 k-points, spin-polarised): 20 min on 32 vCPUs (AMD EPYC).", "Together these used 40 vCPU-hours."]}}